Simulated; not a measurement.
{"formula": "Ag2SnTe3", "space_group": "Imm2", "property": "relaxed structure and formation energy", "method": {"name": "r²SCAN+rVV10", "program": "dft", "known_error": "On compounds with a large volume per atom in our tests, it missed measured formation enthalpies by 0.06 eV per atom and volumes by 1.7% on average. Its competing phases and elements may have used any of our builds. Put on one zero, their energies agreed within 0.13 meV per atom in nine of ten, but about one magnetic run in fifty ended in another state."}, "notes": ["A learned potential took the relaxation's first steps, and DFT finished it. No distortion of lower symmetry was looked for, except any that an order of spins or orbitals brings, so the crystal may be unstable against one.", "The values with spin–orbit coupling rest on a further run, with no atom moved. All the others leave it out.", "The hull is built from a list of measured and predicted phases of these elements, in the same method. Most of those were relaxed by a learned potential and then loosely by DFT, which in a few left the potential's cell as it was.", "In our tests the cohesive energies of 22 transition metals missed by 0.4 eV per atom on average, and a compound carries its elements' errors in proportion.", "The states at the Fermi level are averaged over about 0.1 eV.", "A label such as Te1 counts that element's sites, in the structure's order.", "The formation energy is relative to fcc Ag, grey Sn and trigonal Te.", "r²SCAN+rVV10 puts Cu's and Ag's filled d levels too high, so such a compound's gap is typically 0.6 to 1.1 eV too narrow, and can close."], "structure": {"cell": {"a": 4.559, "b": 13.509, "c": 6.414}, "sites": [["Ag", "4d", 0, 0.3336, 0], ["Sn", "2a", 0, 0, 0.0315], ["Te", "2b", 0, 0.5, 0.2583], ["Te", "4d", 0, 0.1709, 0.2625]], "relaxed_in": "r²SCAN+rVV10", "before_relaxation": {"source": "a calculated one, made by putting other elements into a structure from the Materials Project or the Crystallography Open Database and relaxing it with the learned potential PET-OMat", "space_group": "Imm2", "cell": {"a": 4.661, "b": 13.777, "c": 6.453}, "sites": [["Ag", "4d", 0, 0.3321, 0], ["Sn", "2a", 0, 0, 0.0271], ["Te", "2b", 0, 0.5, 0.2566], ["Te", "4d", 0, 0.1702, 0.264]]}}, "values": {"formation_energy_eV_per_atom": -0.118, "energy_above_hull_meV_per_atom": 41, "cohesive_energy_eV_per_atom": 3.0, "band_gap_eV": 0.0, "states_at_fermi_level_per_eV_per_atom": 0.09, "unenhanced_sommerfeld_coefficient_mJ_per_K2_per_mol_of_atoms": 0.21, "density_g_per_cm3": 6.03, "volume_Å3_per_atom": 32.92, "magnetic_order": "none", "formation_energy_with_spin_orbit_eV_per_atom": -0.114, "band_gap_with_spin_orbit_eV": 0.0, "states_at_fermi_level_with_spin_orbit_per_eV_per_atom": 0.09, "dimensions_of_bonding": 3, "is_polar": true, "nearest_neighbours_Å": {"Ag–Te": 2.74, "Sn–Te": 2.74}, "neighbours": {"Ag": "4 Te (2 at 2.74, 1 at 2.77 and 1 at 2.79 Å) [AgTe₄ tetrahedron, angles 106 to 112°]", "Sn": "4 Te (2 at 2.74 and 2 at 2.88 Å) [SnTe₄ tetrahedron, angles 105 to 115°]", "Te1": "2 Ag at 2.79 Å and 2 Sn at 2.88 Å", "Te2": "3 Ag (2 at 2.74 and 1 at 2.77 Å) and 1 Sn at 2.74 Å"}, "lowest_mixture_of_other_formulas": [{"formula": "AgSnTe2", "space_group": "R-3m", "share_of_atoms": 0.667, "formation_energy_eV_per_atom": -0.208, "structure_is_by_analogy": true}, {"formula": "Ag2Te", "space_group": "P2_1/c", "share_of_atoms": 0.25, "formation_energy_eV_per_atom": -0.081, "structure_is_from": "the Materials Project"}, {"formula": "Te", "share_of_atoms": 0.083}], "energy_above_that_mixture_meV_per_atom": 41}, "measured": ["Measured on Ag2SnTe3 (phase not stated): band gap 0.08 eV (thermal gap, transport).", "Measured on Ag2SnTe3 (phase not stated): band gap 0.08 eV (electrical)."], "notes_on_the_results": {"notes": ["Through its 4 Te, Ag shares corners with 7 Ag (Ag–Te–Ag 107 to 112°) and 5 Sn. Through its 4 Te, Sn shares corners with 10 Ag and 2 Sn (Sn–Te–Sn 105°).", "Another structure of this formula, one built by analogy in space group Cc, lies 3 meV per atom below the crystal, which counts as a tie, and has nearly the same volume.", "The relaxed crystal is itself among the listed phases, one built by analogy.", "No lower state came from starting with parallel spins.", "It has no gap, as the valence and conduction bands overlap, by at least 0.25 eV.", "With spin–orbit coupling it has no gap, as the valence and conduction bands overlap by at least 0.28 eV. Without it there is none, as they overlap by at least 0.25 eV. The two overlaps come from different k-points, so a change in them needn't all be the coupling's."]}, "run_times": {"relaxation_and_ground_state": ["The learned potential PET-MAD, first guess at the structure, which DFT may not use (6 atoms): 14 s on 4 vCPUs (AMD EPYC).", "r²SCAN+rVV10 single point, 5 runs (6 atoms): from 7 s (48 k-points, spin-polarised) to 47 s (160 k-points, spin-polarised, light settings) on 4 vCPUs, summing to 97 s.", "r²SCAN+rVV10 relaxation (6 atoms, 192 k-points, 6 steps): 31 s on 4 vCPUs (Intel Xeon 6975P-C).", "r²SCAN+rVV10 single point with band energies, 3 runs (6 atoms, 240 k-points): from 22 s (bands at 22 k-points) to 61 s (bands at 599 k-points) on 4 vCPUs, summing to 2.3 min.", "r²SCAN+rVV10 single point with density of states (6 atoms, 135 k-points, 1,080-point k-mesh for the density of states): 35 s on 4 vCPUs (Intel Xeon 6975P-C).", "r²SCAN+rVV10+SOC single point with density of states (6 atoms, 135 k-points, 1,080-point k-mesh for the density of states): 75 s on 4 vCPUs (AMD EPYC 9R45).", "r²SCAN+rVV10+SOC single point with band energies (6 atoms, 135 k-points, bands at 12 k-points): 30 s on 4 vCPUs (Intel Xeon 6975P-C).", "Together these used 28 vCPU-minutes."]}}